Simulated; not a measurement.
{"formula": "HfCuAl", "space_group": "P-6m2", "property": "optical response and colour of a metal", "method": {"name": "r²SCAN", "program": "dft", "known_error": "In our tests on 21 metals, its reflectance near 633 nm missed the measured one by 4 percentage points in the median, but by 19 to 28 in copper, TiN and AuAl₂, and in an earlier test by 38 in VN."}, "notes": ["The spectrum is that of independent particles, without local fields or spin–orbit coupling. The free electrons' damping isn't calculated, but taken as 0.1 eV. The transitions between bands are smeared by 0.1 eV, and their lifetimes, which would smooth peaks and dips, are left out.", "A reflectance is a flat surface's at normal incidence, and the colour is that of its mirror reflection in daylight. They and ε are means over polarisations. The film is free-standing and has that mean ε, and the sunlight is AM1.5G. The sphere is far smaller than the wavelength, and a value for a range is a mean over photon energy.", "r²SCAN puts the filled d bands of Cu too high, so any transitions from them begin too low, in a true metal by some tenths of an eV.", "The lowest plasmon is taken as the first energy at which ε₁ rises through zero with an ε₂ under 2, or under 5 if that zero is sharp. The strongest peak of energy loss can lie far higher. Over 8 eV ε₁ often grazes zero, so the plasmon can be many eV wide, and another zero could have counted. Its energy hasn't been tested against measurement."], "values": {"unscreened_plasma_energy_of_free_electrons_eV": 4.29, "least_unscreened_plasma_energy_over_polarisations_eV": 4.06, "polarisation_of_plasmon_and_onset": "along c", "lowest_plasmon_eV": 15.61, "interband_onset_eV": null, "reflectance_percent": {"450 nm": 41, "550 nm": 46, "633 nm": 52, "650 nm": 53}, "permittivity_at_633_nm": {"ε1": -1.3, "ε2": 15}, "interband_ε2": {"0.5 eV": 3.5, "0.75 eV": 11, "1 eV": 46, "1.25 eV": 28, "1.5 eV": 20, "2 eV": 14, "3 eV": 12, "5 eV": 12}, "plasmonic_quality_−ε1/ε2_at_633_nm": 0.08, "colour_CIELAB": {"L*": 74, "a*": 2, "b*": 6, "C*": 6}, "sunlight_absorbed_by_an_opaque_piece_percent": 47, "daylight_through_a_10_nm_film_percent": 33, "width_of_hyperbolic_range_eV": 0.0, "absorption_of_a_small_sphere_in_water_um2_per_um3": {"400 to 700 nm": 17, "700 to 1350 nm": 5.7}, "mean_interband_ε2_from_800_to_2500_nm": 24}, "structure": {"cell": {"a": 4.239, "c": 6.279}, "sites": [["Hf", "1a", 0, 0, 0], ["Hf", "1b", 0, 0, 0.5], ["Cu", "2h", "1/3", "2/3", 0.2435], ["Al", "2i", "2/3", "1/3", 0.2523]], "relaxed_in": "r²SCAN", "starting_structure": "a calculated one from the Alexandria database"}, "ground_state": {"method": "r²SCAN", "program": "dft", "energy_above_hull_meV_per_atom": 58, "magnetic_order": "none"}, "notes_on_the_results": {"notes": ["The free electrons' plasma energy is 4.29 eV (4.1 across c and 4.7 along c). The plasmon is given for light polarised along c, where the crystal conducts best. That polarisation's ε₁ first rises through zero at 0.70 eV, but with an ε₂ of 14 that is too damped to count as a plasmon. The lowest zero that is sharp, or has little loss, is the plasmon at 15.61 eV.", "Up to 8 eV, the mean ε₂ of the transitions between bands has a local peak of 46 at 1.0 eV. For light polarised along c, the ε₂ of the transitions between bands is already over 1 at 0.3 eV, the lowest energy that is looked at, so no onset is given. A clear window, in which it stays under 1 just above the plasmon, is looked for only where the plasmon lies under 5 eV.", "At 633 nm, by axis, ε is 2.3 + 15i across c and −8.4 + 15i along c. Depending on the polarisation, it reflects 47% across c and 62% along c, a contrast of 16 points by the unrounded values.", "The absorption of a small sphere of it in water has no strong, clear peak between 0.5 and 5 eV, but rises to 40 μm² per μm³ by 5 eV. The sphere's plasmon needs ε₁ near −3.5 and a small ε₂.", "From 1.44 eV to 2.73 eV, ε₁ is negative for one polarisation and positive for another, and that is the widest of several such stretches. But to count as hyperbolic it has to be larger in size than ε₂ in both, and no such range is 0.05 eV wide. Within that stretch it comes nearest at 2.40 eV, where ε is 4.4 + 12i across c and −4.0 + 11i along c.", "The remaining notes are on the crystal's structure and ground state.", "The crystal lies 58 meV per atom above another structure of this formula, one from Alexandria in space group P-62m."]}, "run_times": {"this_property": ["r²SCAN single point with independent-particle optics (6 atoms, 700 k-points, 89 bands, k·p interpolation between the k-points): 79 s on 4 vCPUs (Intel Xeon)."]}}